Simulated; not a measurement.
{"formula": "Cu2ZrSe2S", "space_group": "C2/m", "property": "orbital make-up of the electronic states", "method": {"name": "r²SCAN, with Löwdin's projections of the states", "program": "our DFT code", "known_error": "In our tests on 61 crystals, our DFT code and VASP agreed within 0.05 eV on a centre and 1 point on a share nine times in ten, but another choice of orbitals often changes a share by 10 to 60% of itself, and typically moves a centre by 0.1 eV, or by 0.3 for an early metal's d and 0.7 for a metal's p."}, "notes": ["Our DFT code projects the states on free atoms' orbitals, made orthogonal by Löwdin's method, and our own script averages over energy, so counts and shares are approximate.", "A shell's centre is the mean energy of the middle 80% of its filled states, over all its element's atoms, and its marks are the means around their 10% and 90% points. Its count includes its share of the bonds, so a formally empty shell has one too.", "Energies are from the valence-band top, and states are counted down to −12 eV, or −17 for Zr 4d, Se 4p and S 3p. A shell may have gaps between its marks, so its centre is a mean and needn't be a level. Weight in a distant band can pull a mark far out, and the centre too.", "The shares of the highest filled and the lowest empty state are means over any states that are degenerate with them. Those within 0.3 eV can differ, since a flatter band nearby can outweigh that state.", "The rest of the states lies in shells that aren't named, such as most elements' outer s, or in no orbital, as between the atoms. Most metals' empty p shells aren't projected on, so their neighbours' counts and shares take in part of that weight.", "These states are calculated without spin–orbit coupling, which would split Se 4p.", "The remaining notes are on the crystal's structure and ground state.", "r²SCAN puts Cu's and Ag's filled d levels too high, so such a compound's gap is typically 0.6 to 1.1 eV too narrow, and can close."], "caution": "The crystal's structure or ground state is in some doubt; see the notes after the results.", "values": {"filled_shells": {"Cu 3d": {"electrons_per_atom": 9.7, "centre_eV": -2.45, "lower_mark_eV": -4.0, "upper_mark_eV": -1.2}, "Zr 4d": {"electrons_per_atom": 2.8, "centre_eV": null, "lower_mark_eV": null, "upper_mark_eV": -1.0}, "Se 4p": {"electrons_per_atom": 4.6, "centre_eV": -3.15, "lower_mark_eV": -5.1, "upper_mark_eV": -0.8}, "S 3p": {"electrons_per_atom": 4.8, "centre_eV": -4.15, "lower_mark_eV": -5.9, "upper_mark_eV": -1.3}}, "shares_within_0.3_eV_of_the_valence_band_top_percent": {"Se 4p": 43, "Cu 3d": 37, "Zr 4d": 11, "S 3p": 6, "the rest": 3}, "shares_within_0.3_eV_of_the_conduction_band_bottom_percent": {"Zr 4d": 73, "Se 4p": 9, "Cu 3d": 5, "S 3p": 3, "the rest": 10}, "shares_of_the_highest_filled_state_percent": {"Se 4p": 44, "Cu 3d": 39, "Zr 4d": 15, "S 3p": 1, "the rest": 2}, "shares_of_the_lowest_empty_state_percent": {"Zr 4d": 74, "Se 4p": 10, "Cu 3d": 3, "S 3p": 2, "the rest": 11}}, "structure": {"cell": {"a": 18.83, "b": 3.823, "c": 6.711, "beta": 95.68}, "sites": [["Cu", "4i", 0.0449, 0, 0.1607], ["Cu", "4i", 0.293, 0, 0.5378], ["Zr", "4i", 0.3465, 0, 0.9504], ["Se", "4i", 0.0867, 0, 0.8302], ["Se", "4i", 0.4175, 0, 0.6396], ["S", "4i", 0.2434, 0, 0.2198]], "relaxed_in": "r²SCAN", "starting_structure": "a calculated one from the Open Quantum Materials Database"}, "ground_state": {"method": "r²SCAN", "program": "our DFT code", "energy_above_hull_meV_per_atom": 17, "magnetic_order": "none"}, "notes_on_the_results": {"notes": ["Part of Zr 4d lies far down, among the s bands, which pull its lower mark down to −9.4 eV, and can pull its centre too, which comes out at −3.38 eV, so neither is given as a value.", "The remaining notes are on the crystal's structure and ground state.", "The crystal lies 17 meV per atom above another structure of this formula, one from OQMD in space group C2/m too but with its atoms arranged differently."]}, "run_times": {"this_property": ["Our DFT code, r²SCAN single point with density of states (12 atoms, 320 k-points, 2,025-point k-mesh for the density of states): 73 s on 16 vCPUs (AMD EPYC)."]}}